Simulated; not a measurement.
{"film": "hydrogenated amorphous silicon nitride (SiN:H) with 20% H", "guest": "Ti", "method": "Plane-wave PAW DFT in our DFT code, at Γ, in fixed periodic cells with one added atom of the guest. Many starts were proposed by a learned potential, and r²SCAN found every structure here, with a cutoff of 330 eV, coarse grids and a held total spin. Energies are single points at those structures, with a free spin and the program's search for lower electronic states, in r²SCAN, r²SCAN+rVV10 and PBEsol at 570 eV, and in HSE06 and DD-PBE0 at 510 eV. (The cutoffs are smooth, and the program's warnings quote their upper ends, 10% higher.) Another method may prefer another site, spin or path than r²SCAN's. DD-PBE0 is PBE0 with 1/ε∞ of exact exchange, here 0.28. A full shell with a wide gap was tested for a magnetic state only in r²SCAN. There is no spin–orbit coupling, and no thermal or zero-point term. A cell's highest filled and lowest empty Kohn–Sham levels are given where they lie at the guest, shifted for its images, which can put them outside the gap.", "cells": "The film is modelled by 5 periodic cells, with no surface, which were chosen from 12 for a low energy and a wide gap. Each was built from chosen groups, with no dangling bond, by Wooten, Winer and Weaire's bond switching on our own rough springs, at a chosen 2.5 g/cm³, so its chemistry is assumed, and a deposited film has more defects. The learned potential PET-MAD-S 1.6 then relaxed each, with or without a brief anneal, and kept whichever of 40 or more local disturbances lowered it, and r²SCAN+rVV10 relaxed it to zero stress. This record uses 4 of them. Once relaxed, the fourth has one twofold N.", "check_against_measurements": "We found no measured energy of solution or charge level to check these against. Ten ions' bonds in silica, two silicate glasses and As₂Se₃ were a mean of 3.7% from those in X-ray absorption, and mostly too long, which missed our mark of 3%. The measured ions have compensating charges nearby, which these lack, and six are in a glass of another composition.", "known_errors": "Cells scatter by a median 0.14 eV, and in 10 trials another seed's first search moved the stablest energy by a mean of 0.15 eV (each about 6% of a typical one), and at worst by 0.65 eV. In cells four times as large, 9 energies at charge +1 moved by a mean of 0.02 eV (about 1%), 16 at +2 by 0.10 eV (2%), and 10 at higher charges by 0.25 eV (5%), and at worst by 0.53 eV. About a tenth of charged sites have a potential that is centred away from the guest, and can be further off. VASP's r²SCAN, at the same structures, differed from 21 energies of solution by a mean of 0.04 eV (1.5%). A search twice as hard found a site over 0.1 eV lower for 16 of 81 charges, and ended that much higher for 3. Real films have rarer and deeper sites, and other defects, than a few small cells do, and their density may differ.", "film_alone": {"atoms_in_a_cell": {"Si": 44, "N": 62, "H": 26}, "density_g_per_cm3": 2.55, "r²SCAN_permittivity_at_Γ_as_a_median_of_three_cells": {"static": 6.71, "optical": 3.53}, "gap_at_Γ_eV": {"r²SCAN": 4.3, "r²SCAN+rVV10": 4.19, "PBEsol": 3.71, "HSE06": 5.17, "DD-PBE0": 6.19}, "flaws_summed_over_these_cells": {"N with 4 bonds": 1, "N with 2 bonds": 1}}, "definitions": "An energy of solution is that of moving one atom from its own crystal (hcp Ti, relaxed in each semilocal method on a dense mesh), or from the vacuum, to the lowest site found in a cell. Any electrons go to or from the middle of that method's gap. A real contact sets another Fermi level, and each eV higher adds the charge × 1 eV, so a negative energy needn't mean that the metal dissolves. A charge is the whole cell's, and needn't be the guest's oxidation state. Its images are corrected by Kumagai and Oba's scheme. Charges from 0 to +4 were tried. A learned potential relaxed over 100 starts in a cell, in its voids and its bonds, and at each charge r²SCAN relaxed the lowest few and some others. The guest replaces no atom, so a slow reaction with the film could end lower. A charge has values only if r²SCAN leaves no loose electron, hole or spin in the film in at least half of the cells, though the film's own bonds may take up or give a pair of electrons. A level under 0 or over the gap lies in a band. Two of the film's atoms count as bonded up to 0.33 Å over their covalent radii's sum, unless both are Si, Ge, B or P and they share two or more N, O or C neighbours. A bond is listed as broken or made only if their distance also changes by over 0.5 Å, and a metal's contacts with metals, Si or Ge aren't listed.", "stablest_charge_at_mid-gap": {"r²SCAN": "0", "r²SCAN+rVV10": "+1", "PBEsol": "+1", "HSE06": "+1", "DD-PBE0": "+1"}, "its_mean_energy_of_solution_eV": {"from_its_crystal": {"r²SCAN+rVV10": -0.68, "PBEsol": -0.09}, "from_the_free_atom": {"r²SCAN": -5.19, "r²SCAN+rVV10": -5.56, "PBEsol": -5.91, "HSE06": -5.08, "DD-PBE0": -5.1}}, "references'_moments_μB": {"the_free_atom": {"r²SCAN": 4.0, "r²SCAN+rVV10": 4.0, "PBEsol": 4.0, "HSE06": 2.0, "DD-PBE0": 2.0}}, "mean_charge_levels_over_the_valence_edge_eV": {"r²SCAN": {"+4/+3": -0.56, "+3/+2": 0.47, "+2/+1": 0.83, "+1/0": 2.14}, "r²SCAN+rVV10": {"+4/+3": -0.54, "+3/+2": 0.47, "+2/+1": 0.83, "+1/0": 2.12}, "PBEsol": {"+4/+3": -0.3, "+3/+2": 0.26, "+2/+1": 0.87, "+1/0": 1.99}, "HSE06": {"+4/+3": -0.22, "+3/+1": 1.29, "+1/0": 2.87}, "DD-PBE0": {"+4/+3": 0.23, "+3/+1": 1.82, "+1/0": 3.42}}, "methods_agree_on": {"the_stablest_charge": false, "the_sign_from_its_crystal": true, "the_sign_from_the_free_atom": true}, "by_charge": {"0": {"mean_from_its_crystal_eV": {"r²SCAN+rVV10": -0.66, "PBEsol": 0.05}, "mean_from_the_free_atom_eV": {"r²SCAN": -5.19, "r²SCAN+rVV10": -5.53, "PBEsol": -5.78, "HSE06": -4.8, "DD-PBE0": -4.77}, "r²SCAN_lowest_sites": {"cell 1": {"from_its_crystal_eV": -0.26, "the_same_in_VASP_6.6.1_eV": -0.27, "film's_bonds_changed": {"broken": {"Si–N": 1, "N–H": 1}, "made": {"Si–H": 1}}, "neighbours_Å": "H 1.88, N 2.11, N 2.21, N 2.23, N 2.32, N 2.33", "guest's_Bader_charge_e": 1.5, "cell's_moment_μB": 2.0, "guest's_Hirshfeld_moment_μB": 1.48, "highest_filled_level": {"over_the_film's_valence_edge_eV": 2.2, "share_on_the_guest": 0.74}, "lowest_empty_level": {"over_the_film's_valence_edge_eV": 3.43, "share_on_the_guest": 0.66}, "atoms_within_3.6_Å_of_the_guest_xyz": "H 0.68 -0.18 1.74; N 1.21 1.66 -0.47; N 1.23 -1.25 -1.34; N -1.75 -0.04 -1.38; N -1.41 1.71 0.68; N -0.41 -2.21 0.60; Si 1.00 -1.71 1.59; Si -0.18 2.59 -0.31; Si -2.68 0.92 -0.19; Si 0.30 -2.69 -0.94; Si -1.40 1.23 -2.58; Si 1.24 -0.48 -2.93; Si 2.90 -1.31 -0.76; Si 2.73 1.38 -1.21; N 2.50 -2.01 0.80; N 0.09 0.75 -3.28; Si -2.17 -1.71 -1.99; N -1.12 2.68 -1.77; N -0.72 -2.58 -2.35"}, "cell 2": {"from_its_crystal_eV": 0.31, "film's_bonds_changed": {"broken": {"Si–N": 1, "N–H": 2}, "made": {"Si–H": 1}}, "neighbours_Å": "H 1.65, N 1.94, N 1.95, N 2.02, N 2.33", "guest's_Bader_charge_e": 2.02, "cell's_moment_μB": 0, "lowest_empty_level": {"over_the_film's_valence_edge_eV": 3.17, "share_on_the_guest": 0.69}, "atoms_within_3.6_Å_of_the_guest_xyz": "H -1.53 -0.55 0.30; N 0.76 0.19 1.78; N 0.64 -1.74 -0.61; N -0.60 1.91 -0.29; N 0.27 0.50 -2.26; H 1.26 0.36 -2.44; Si 0.10 2.21 -1.85; Si 0.39 1.83 2.22; Si 1.44 -2.63 0.66; H -1.07 2.05 2.23; Si -0.10 -2.61 -1.90; Si 1.31 -1.03 2.92; N 2.99 1.52 0.35; N 0.63 -2.48 2.21; H 3.40 0.97 -0.40"}, "cell 3": {"film's_bonds_changed": {"broken": {"Si–N": 4, "Si–H": 1, "N–H": 1}, "made": {"Si–N": 3, "Si–H": 2}}, "neighbours_Å": "N 2.23, N 2.27, N 2.29, N 2.39, N 2.46", "guest's_Bader_charge_e": 1.52, "cell's_moment_μB": 2.0, "guest's_Hirshfeld_moment_μB": 1.68, "highest_filled_level": {"over_the_film's_valence_edge_eV": 2.42, "share_on_the_guest": 0.78}, "lowest_empty_level": {"over_the_film's_valence_edge_eV": 3.72, "share_on_the_guest": 0.71}, "atoms_within_3.6_Å_of_the_guest_xyz": "N -2.20 -0.30 -0.08; N -0.35 0.27 2.23; N 1.86 -0.12 -1.33; N 0.09 -2.26 0.76; N 2.04 0.63 1.23; H -1.32 1.64 -1.43; Si -0.43 -1.45 2.18; H 0.59 1.91 -1.88; H 2.04 -0.97 -1.86; Si 1.37 0.05 2.62; Si 2.97 0.02 0.02; H -1.57 -0.07 -2.76; Si 1.67 1.16 -2.49; Si -3.15 0.75 0.89; Si -2.91 -1.68 -0.79; N -2.28 2.01 1.70; N -1.27 -0.95 -3.16; N 1.10 -1.61 2.95; N -1.74 -2.94 -1.03"}, "cell 4": {"from_its_crystal_eV": -1.02, "film's_bonds_changed": {"broken": {"Si–N": 2, "Si–H": 1}, "made": {"Si–H": 1, "Si–N": 1}}, "neighbours_Å": "H 1.84, N 2.04, N 2.31, N 2.39, N 2.48, Si 2.83", "guest's_Bader_charge_e": 1.44, "cell's_moment_μB": 2.0, "guest's_Hirshfeld_moment_μB": 1.5, "highest_filled_level": {"over_the_film's_valence_edge_eV": 2.29, "share_on_the_guest": 0.69}, "lowest_empty_level": {"over_the_film's_valence_edge_eV": 3.75, "share_on_the_guest": 0.68}, "atoms_within_3.6_Å_of_the_guest_xyz": "H 0.30 -0.94 -1.56; N 1.35 1.50 0.27; N 0.31 0.40 2.26; N 0.56 -2.06 1.08; N -1.83 -1.38 0.95; Si 1.84 -1.06 -1.81; Si -0.48 1.74 -2.17; Si 1.77 1.33 1.86; H -2.59 -1.31 0.26; Si 0.63 -1.24 2.60; H 1.45 -2.48 0.86; Si -0.95 -2.84 0.73; Si 1.30 3.03 -0.29; N 3.16 -0.13 -1.23; N -0.13 3.22 -1.20; N -1.13 -3.25 -0.97; Si -0.95 1.11 3.28"}}}, "+1": {"mean_from_its_crystal_eV": {"r²SCAN+rVV10": -0.68, "PBEsol": -0.09}, "mean_from_the_free_atom_eV": {"r²SCAN": -5.18, "r²SCAN+rVV10": -5.56, "PBEsol": -5.91, "HSE06": -5.08, "DD-PBE0": -5.1}, "r²SCAN_lowest_sites": {"cell 1": {"from_its_crystal_eV": -0.11, "the_same_in_VASP_6.6.1_eV": -0.13, "charge_correction_in_that_eV": 0.24, "film's_bonds_changed": {"broken": {"Si–N": 1, "N–H": 1}, "made": {"Si–H": 1}}, "neighbours_Å": "N 2.00, N 2.07, N 2.21, N 2.22, N 2.26, N 2.52", "guest's_Bader_charge_e": 1.82, "cell's_moment_μB": 1.0, "guest's_Hirshfeld_moment_μB": 0.85, "highest_filled_level": {"over_the_film's_valence_edge_eV": 1.38, "share_on_the_guest": 0.76}, "lowest_empty_level": {"over_the_film's_valence_edge_eV": 2.39, "share_on_the_guest": 0.7}, "atoms_within_3.6_Å_of_the_guest_xyz": "N 1.43 -0.77 1.17; N -1.46 -0.24 1.44; N -2.01 0.04 -0.92; N -0.10 2.02 0.91; N 1.10 1.53 -1.24; H 1.89 1.52 -0.56; N 1.65 -1.11 -1.54; Si -1.63 1.45 1.69; Si 2.52 -1.36 0.04; Si -2.70 -0.88 0.46; H -1.09 -2.57 -0.88; N -0.89 -2.19 -1.78; Si 0.21 2.91 -0.56; Si 1.78 0.41 -2.42; Si -2.43 1.73 -0.93; Si -1.99 -0.98 -2.30; Si 1.33 2.26 1.95; Si 1.55 -0.43 2.85; Si 0.69 -2.37 -2.33; N 0.85 1.10 3.13; N -1.32 2.96 -1.29"}, "cell 2": {"from_its_crystal_eV": 0.17, "charge_correction_in_that_eV": 0.27, "film's_bonds_changed": {"broken": {"N–H": 1}}, "neighbours_Å": "H 1.78, N 1.92, N 2.27, N 2.42, N 2.43, N 2.44", "guest's_Bader_charge_e": 1.81, "cell's_moment_μB": 1.0, "guest's_Hirshfeld_moment_μB": 0.9, "highest_filled_level": {"over_the_film's_valence_edge_eV": 0.85, "share_on_the_guest": 0.8}, "lowest_empty_level": {"over_the_film's_valence_edge_eV": 2.25, "share_on_the_guest": 0.74}, "atoms_within_3.6_Å_of_the_guest_xyz": "H 1.17 -0.02 -1.34; N -1.04 -1.62 -0.08; N 1.30 1.68 0.82; N -1.77 0.68 -1.50; N 1.25 -1.69 1.21; N -0.96 0.39 2.20; H 1.96 1.46 0.06; H -1.80 -0.13 1.91; H -2.49 0.35 -0.85; Si -0.36 -2.49 1.26; H 0.74 0.96 -2.63; H 2.76 -0.86 -1.15; Si -1.74 2.40 -1.16; N -0.13 2.99 -1.10; Si 0.47 3.18 0.46; Si -1.61 2.06 2.03; N -2.43 2.23 0.51; Si -1.87 -2.45 -1.35; Si 2.17 -2.61 -0.01; H 1.23 -3.05 -1.05"}, "cell 3": {"charge_correction_in_that_eV": 0.25, "film's_bonds_changed": {"broken": {"Si–N": 4, "Si–H": 1, "N–H": 1}, "made": {"Si–N": 3, "Si–H": 2}}, "neighbours_Å": "N 2.10, N 2.21, N 2.24, N 2.28, N 2.28", "guest's_Bader_charge_e": 1.88, "cell's_moment_μB": 1.0, "guest's_Hirshfeld_moment_μB": 0.93, "highest_filled_level": {"over_the_film's_valence_edge_eV": 0.22, "share_on_the_guest": 0.79}, "lowest_empty_level": {"over_the_film's_valence_edge_eV": 1.65, "share_on_the_guest": 0.77}}, "cell 4": {"charge_correction_in_that_eV": 0.24, "film's_bonds_changed": {"broken": {"Si–N": 2, "Si–H": 1}, "made": {"Si–H": 1, "Si–N": 1}}, "neighbours_Å": "H 1.83, N 2.00, N 2.24, N 2.33, N 2.35, Si 2.83", "guest's_Bader_charge_e": 1.68, "cell's_moment_μB": 1.0, "guest's_Hirshfeld_moment_μB": 0.93, "highest_filled_level": {"over_the_film's_valence_edge_eV": 0.84, "share_on_the_guest": 0.72}, "lowest_empty_level": {"over_the_film's_valence_edge_eV": 1.98, "share_on_the_guest": 0.67}, "atoms_within_3.6_Å_of_the_guest_xyz": "H 0.65 -0.84 -1.49; N 1.40 1.41 0.19; N 0.40 0.36 2.18; N -1.70 -1.36 0.85; N 0.66 -2.04 0.97; H -2.47 -1.29 0.19; Si -0.38 1.69 -2.24; Si 1.88 1.27 1.79; Si 0.73 -1.28 2.53; H 1.57 -2.42 0.73; Si -0.83 -2.86 0.63; Si 2.07 -1.17 -1.97; Si 1.39 2.95 -0.37; N -0.04 3.15 -1.28; Si -0.86 1.08 3.23; N 3.27 -0.19 -1.31; N -1.00 -3.25 -1.07"}}}, "+2": {"mean_from_its_crystal_eV": {"r²SCAN": 0.78, "r²SCAN+rVV10": 0.58, "PBEsol": 0.89}, "mean_from_the_free_atom_eV": {"r²SCAN": -3.86, "r²SCAN+rVV10": -4.3, "PBEsol": -4.93, "HSE06": -3.78, "DD-PBE0": -3.76}, "r²SCAN_lowest_sites": {"cell 1": {"from_its_crystal_eV": 0.92, "the_same_in_VASP_6.6.1_eV": 0.92, "charge_correction_in_that_eV": 0.96, "film's_bonds_changed": {"broken": {"Si–N": 1, "N–H": 1}, "made": {"Si–H": 1}}, "neighbours_Å": "N 1.92, N 1.95, N 2.24, N 2.24, N 2.27, N 2.41, N 2.68", "guest's_Bader_charge_e": 2.09, "cell's_moment_μB": 0, "lowest_empty_level": {"over_the_film's_valence_edge_eV": 0.9, "share_on_the_guest": 0.77}, "atoms_within_3.6_Å_of_the_guest_xyz": "N 1.44 -0.66 1.08; N -1.37 -0.14 1.38; N -2.02 0.21 -0.93; N -0.07 2.07 0.85; N 1.08 1.53 -1.27; N -0.63 -1.79 -1.49; H 1.88 1.53 -0.59; N 1.84 -1.02 -1.65; Si -1.59 1.57 1.66; H -0.98 -2.49 -0.85; Si -2.68 -0.78 0.42; Si 2.61 -1.24 -0.04; Si 0.24 2.98 -0.61; Si -1.89 -0.84 -2.27; Si 1.87 0.50 -2.49; Si -2.43 1.89 -0.96; Si 1.60 -0.34 2.80; Si 1.37 2.35 1.90; Si 0.80 -2.25 -2.32; N 0.88 1.18 3.07; N -1.28 3.08 -1.33"}, "cell 2": {"from_its_crystal_eV": 1.27, "charge_correction_in_that_eV": 0.99, "film's_bonds_changed": {"broken": {"Si–N": 1, "N–H": 1}, "made": {"Si–N": 1}}, "neighbours_Å": "H 1.65, N 1.91, N 1.94, N 2.17, N 2.31", "guest's_Bader_charge_e": 2.04, "cell's_moment_μB": 0, "lowest_empty_level": {"over_the_film's_valence_edge_eV": 1.35, "share_on_the_guest": 0.75}, "atoms_within_3.6_Å_of_the_guest_xyz": "H -1.43 -0.82 0.01; N -0.58 1.67 0.73; N 0.22 0.47 -1.87; N 1.01 -1.87 -0.48; N 1.26 0.17 1.93; H 1.83 -1.45 -0.92; H 2.14 0.40 1.43; Si 0.50 1.80 2.05; Si 0.83 1.97 -2.28; Si 0.13 -2.80 -1.76; Si -0.31 -0.31 -3.35; Si 1.72 -2.79 0.93; Si -1.54 3.07 0.30; N 0.84 -2.52 2.40; N 3.25 1.44 0.53"}, "cell 3": {"from_its_crystal_eV": 0.58, "charge_correction_in_that_eV": 0.67, "film's_bonds_changed": {"broken": {"Si–N": 4}, "made": {"Si–N": 4}}, "neighbours_Å": "N 2.06, N 2.10, N 2.46, N 2.49, N 2.65", "guest's_Bader_charge_e": 1.5, "cell's_moment_μB": 2.0, "guest's_Hirshfeld_moment_μB": 1.56, "highest_filled_level": {"over_the_film's_valence_edge_eV": 1.31, "share_on_the_guest": 0.77}, "lowest_empty_level": {"over_the_film's_valence_edge_eV": 2.56, "share_on_the_guest": 0.69}}, "cell 4": {"from_its_crystal_eV": 0.35, "charge_correction_in_that_eV": 1.01, "film's_bonds_changed": {"broken": {"Si–N": 2, "Si–H": 1}, "made": {"Si–H": 1, "Si–N": 1}}, "neighbours_Å": "H 1.81, N 1.92, N 2.21, N 2.25, N 2.25, Si 2.83", "guest's_Bader_charge_e": 1.86, "cell's_moment_μB": 0, "highest_filled_level": {"over_the_film's_valence_edge_eV": -0.69, "share_on_the_guest": 0.26}, "lowest_empty_level": {"over_the_film's_valence_edge_eV": 0.66, "share_on_the_guest": 0.74}}}}, "+3": {"mean_from_its_crystal_eV": {"r²SCAN": 2.46, "r²SCAN+rVV10": 2.2, "PBEsol": 2.49}, "mean_from_the_free_atom_eV": {"r²SCAN": -2.18, "r²SCAN+rVV10": -2.67, "PBEsol": -3.34, "HSE06": -2.5, "DD-PBE0": -2.54}, "r²SCAN_lowest_sites": {"cell 1": {"from_its_crystal_eV": 2.93, "the_same_in_VASP_6.6.1_eV": 3.0, "charge_correction_in_that_eV": 2.24, "film's_bonds_changed": "none", "neighbours_Å": "N 2.04, N 2.11, N 2.14, N 2.26, N 2.35, N 2.36", "guest's_Bader_charge_e": 1.83, "cell's_moment_μB": 1.0, "guest's_Hirshfeld_moment_μB": 0.86, "highest_filled_level": {"over_the_film's_valence_edge_eV": -0.58, "share_on_the_guest": 0.77}, "lowest_empty_level": {"over_the_film's_valence_edge_eV": 0.71, "share_on_the_guest": 0.71}, "atoms_within_3.6_Å_of_the_guest_xyz": "N -2.02 0.06 -0.28; N 1.04 1.55 -0.99; N 1.28 -0.89 1.46; N -0.20 1.90 1.20; N 1.65 -1.05 -1.29; N -0.76 -1.93 -1.13; H 1.84 1.55 -0.31; H 0.67 -1.71 1.60; Si -2.02 -0.92 -1.76; H -1.07 -2.60 -0.44; Si 2.50 -1.35 0.28; Si 1.76 0.46 -2.22; Si 0.11 2.91 -0.24; N -1.79 -0.38 2.46; Si -1.71 1.44 2.15; Si -2.52 1.76 -0.47; Si 0.63 -2.34 -2.02; Si -2.81 -0.98 1.09; N -1.46 0.01 -3.06; N -1.43 2.97 -0.93; Si 1.22 2.29 2.25; Si 1.50 -0.38 3.22"}, "cell 2": {"from_its_crystal_eV": 2.55, "charge_correction_in_that_eV": 1.92, "film's_bonds_changed": {"broken": {"Si–N": 1}, "made": {"Si–N": 2}}, "neighbours_Å": "N 1.99, N 2.23, N 2.26, N 2.40, N 2.50, N 2.74", "guest's_Bader_charge_e": 1.85, "cell's_moment_μB": 1.0, "guest's_Hirshfeld_moment_μB": 0.94, "highest_filled_level": {"over_the_film's_valence_edge_eV": -0.67, "share_on_the_guest": 0.8}, "lowest_empty_level": {"over_the_film's_valence_edge_eV": 0.76, "share_on_the_guest": 0.8}, "atoms_within_3.6_Å_of_the_guest_xyz": "N 0.85 1.75 -0.42; N -1.65 -1.22 -0.87; N -1.84 1.24 -0.44; N -0.24 -2.16 1.01; N -1.73 -0.09 1.80; Si -2.62 -0.22 0.27; N 2.58 0.22 0.88; H 2.89 -0.02 -0.07; Si 2.12 1.92 0.74; H 1.15 0.64 -2.67; Si -0.93 -1.49 2.49; Si -1.68 -2.74 0.00; H 0.75 -0.07 3.13; Si 0.09 3.18 -1.06; Si -2.05 1.52 -2.19; H 1.62 2.28 2.09; N 2.46 -1.76 -1.76; Si -2.20 2.72 0.47; N -1.79 0.12 -3.11"}, "cell 3": {"from_its_crystal_eV": 1.49, "charge_correction_in_that_eV": 1.67, "film's_bonds_changed": {"broken": {"Si–N": 4}, "made": {"Si–N": 4}}, "neighbours_Å": "N 1.93, N 2.00, N 2.24, N 2.28, N 2.62", "guest's_Bader_charge_e": 1.85, "cell's_moment_μB": 1.0, "guest's_Hirshfeld_moment_μB": 0.86, "highest_filled_level": {"over_the_film's_valence_edge_eV": -0.13, "share_on_the_guest": 0.77}, "lowest_empty_level": {"over_the_film's_valence_edge_eV": 1.05, "share_on_the_guest": 0.77}, "atoms_within_3.6_Å_of_the_guest_xyz": "N -1.72 0.68 0.55; N 1.22 1.14 1.09; N -0.30 1.48 -1.65; N -0.99 -0.94 -1.83; N 1.61 -1.85 -0.91; Si -1.58 2.06 -0.46; H -1.96 -1.06 -1.54; Si -0.06 -2.36 -1.41; H 0.51 2.11 -1.73; N -0.92 -2.87 0.03; Si 0.99 2.78 0.68; Si -0.76 0.39 -2.97; Si 2.42 -1.96 0.75; N 1.16 -2.33 1.91; Si 2.18 0.55 2.37; Si -3.07 -0.04 1.29; N -0.63 3.31 0.31"}, "cell 4": {"from_its_crystal_eV": 2.88, "charge_correction_in_that_eV": 2.29, "film's_bonds_changed": {"broken": {"Si–N": 2, "Si–H": 1}, "made": {"Si–H": 1, "Si–N": 1}}, "neighbours_Å": "H 1.89, N 1.97, N 2.12, N 2.15, N 2.17", "guest's_Bader_charge_e": 1.85, "cell's_moment_μB": 1.0, "guest's_Hirshfeld_moment_μB": 0.85, "highest_filled_level": {"over_the_film's_valence_edge_eV": -1.2, "share_on_the_guest": 0.67}, "lowest_empty_level": {"over_the_film's_valence_edge_eV": 0.09, "share_on_the_guest": 0.76}}}}, "+4": {"mean_from_its_crystal_eV": {"r²SCAN": 5.17, "r²SCAN+rVV10": 4.84, "PBEsol": 4.64}, "mean_from_the_free_atom_eV": {"r²SCAN": 0.52, "r²SCAN+rVV10": -0.04, "PBEsol": -1.18, "HSE06": 0.31, "DD-PBE0": 0.32}, "r²SCAN_lowest_sites": {"cell 1": {"from_its_crystal_eV": 5.69, "the_same_in_VASP_6.6.1_eV": 5.78, "charge_correction_in_that_eV": 3.91, "film's_bonds_changed": {"broken": {"N–H": 1}, "made": {"N–H": 1}}, "neighbours_Å": "N 1.85, N 2.12, N 2.13, N 2.25, N 2.28, N 2.29", "guest's_Bader_charge_e": 2.07, "cell's_moment_μB": 0, "lowest_empty_level": {"over_the_film's_valence_edge_eV": -0.4, "share_on_the_guest": 0.74}, "atoms_within_3.6_Å_of_the_guest_xyz": "N 1.20 -0.58 1.28; N -2.08 0.19 -0.36; N 0.92 1.59 -1.08; N -0.31 1.96 1.07; N 1.53 -0.93 -1.41; N -0.79 -1.81 -1.16; H 1.74 1.63 -0.40; Si 2.40 -1.21 0.19; H -1.06 -2.51 -0.48; Si -2.11 -0.86 -1.76; H -0.83 0.89 -2.64; Si 1.69 0.55 -2.34; Si 0.00 2.99 -0.35; N -1.88 -0.28 2.34; Si -1.83 1.54 2.03; Si 0.55 -2.26 -2.13; Si -2.91 -0.87 0.97; Si -2.63 1.87 -0.57; Si 1.38 -0.28 3.04; N -1.47 0.21 -3.04; Si 1.14 2.38 2.13; N -1.52 3.05 -1.07; N 2.67 2.13 1.10"}, "cell 2": {"from_its_crystal_eV": 5.52, "charge_correction_in_that_eV": 3.47, "film's_bonds_changed": {"broken": {"Si–N": 1}, "made": {"Si–N": 3}}, "neighbours_Å": "N 1.94, N 2.11, N 2.12, N 2.30, N 2.36, N 2.79", "guest's_Bader_charge_e": 2.09, "cell's_moment_μB": 0, "lowest_empty_level": {"over_the_film's_valence_edge_eV": -0.92, "share_on_the_guest": 0.8}, "atoms_within_3.6_Å_of_the_guest_xyz": "N 0.92 1.65 -0.44; N -1.71 1.15 -0.48; N -1.43 -1.25 -0.93; N -1.52 -0.14 1.72; N -0.05 -2.17 0.94; Si -2.54 -0.37 0.24; N 2.66 0.14 0.85; H 2.85 -0.15 -0.11; Si -0.74 -1.55 2.44; Si 2.24 1.86 0.70; H 1.35 0.54 -2.72; Si -1.45 -2.81 -0.09; H 0.99 -0.19 3.11; Si -1.93 1.46 -2.25; Si 0.21 3.13 -1.12; Si -2.07 2.67 0.41; H 1.74 2.25 2.03; N -1.63 0.07 -3.17"}, "cell 3": {"from_its_crystal_eV": 3.88, "charge_correction_in_that_eV": 3.18, "film's_bonds_changed": {"broken": {"Si–N": 4}, "made": {"Si–N": 4}}, "neighbours_Å": "N 1.84, N 1.96, N 2.20, N 2.26, N 2.58, N 2.83", "guest's_Bader_charge_e": 2.09, "cell's_moment_μB": 0, "lowest_empty_level": {"over_the_film's_valence_edge_eV": -0.63, "share_on_the_guest": 0.77}, "atoms_within_3.6_Å_of_the_guest_xyz": "N -1.61 0.73 0.52; N 1.21 1.18 0.99; N -0.19 1.47 -1.62; N -0.92 -0.87 -1.87; N 1.65 -1.75 -0.96; Si -1.50 2.15 -0.50; H -1.90 -1.03 -1.62; Si 0.01 -2.31 -1.48; H 0.65 2.07 -1.68; N -0.83 -2.71 0.00; Si 1.05 2.87 0.62; Si -0.69 0.46 -3.02; N 1.21 -2.22 1.85; Si 2.48 -1.87 0.69; Si 2.22 0.63 2.31; Si -3.02 0.02 1.27; N -0.58 3.40 0.25; N -2.72 -1.62 1.64"}, "cell 4": {"from_its_crystal_eV": 5.57, "charge_correction_in_that_eV": 3.83, "film's_bonds_changed": {"broken": {"Si–N": 1}, "made": {"Si–N": 1}}, "neighbours_Å": "N 1.81, N 2.05, N 2.26, N 2.28, N 2.30, N 2.34, Si 2.57", "guest's_Bader_charge_e": 2.08, "cell's_moment_μB": 0, "lowest_empty_level": {"over_the_film's_valence_edge_eV": -0.78, "share_on_the_guest": 0.73}, "atoms_within_3.6_Å_of_the_guest_xyz": "N 0.03 -0.19 -1.80; N -0.33 -1.90 0.71; N 1.83 1.22 0.50; N -2.11 0.87 0.08; N -0.05 2.15 -0.82; N -0.33 1.41 1.83; H 0.23 -1.90 1.59; Si 0.62 2.39 0.72; H 2.25 1.30 -0.43; Si 0.65 1.39 -2.30; Si -1.99 0.90 1.88; H 0.21 1.13 2.64; Si 0.67 -1.80 -2.32; Si -2.02 -1.92 1.31; Si -1.73 2.50 -0.62; N -2.00 -0.70 2.46; N 2.24 -1.74 -1.58; N -2.83 -1.74 -0.20; Si -3.32 -0.15 -0.66; Si 0.17 -3.48 -0.05; N 2.34 0.98 -2.42"}}}}, "doubts": ["Some of these results are doubtful; see the notes after them."], "notes_on_the_results": {"doubts": ["No lower charge than the stablest was tried.", "At charge 0, the cells' sites rank quite differently in PBEsol, HSE06 and DD-PBE0 than in r²SCAN, so the mean there is probably too high, and its levels unsure."]}, "run_times": ["relaxations with a learned potential, and not DFT, 40 runs (133 atoms): 5 to 31 s each on one shared H100.", "relaxations at each charge, in r²SCAN at the searches' cutoff, in our DFT code, 4 runs (133 atoms): 171 to 200 s each on one H100.", "single points in r²SCAN, then r²SCAN+rVV10, then PBEsol, with the search for lower states, in our DFT code, 24 runs (132 to 133 atoms): 40 to 292 s each on 8 vCPUs (AMD EPYC, AMD EPYC 9755).", "single points in HSE06, then DD-PBE0, with the search for lower states, in our DFT code, 4 runs (132 atoms): 13 to 18 s each on one H200.", "relaxations at each charge, in r²SCAN at the searches' cutoff, in our DFT code, 4 runs (133 atoms): 705 to 1,722 s each on 4 vCPUs (AMD EPYC, AMD EPYC 9755).", "single points in HSE06, then DD-PBE0, with the search for lower states, in our DFT code, 20 runs (133 atoms): 16 to 53 s each on one H100.", "relaxations of the film with the guest taken out, in r²SCAN at the searches' cutoff, in our DFT code, 4 runs (132 atoms): 371 to 627 s each on 4 vCPUs (AMD EPYC 9755).", "single points in r²SCAN, with the search for lower states, in our DFT code, 4 runs (132 atoms): 200 to 288 s each on 8 vCPUs (AMD EPYC 9755, Intel Xeon 6975P-C).", "the free atom in r²SCAN, in our DFT code (1 atoms): 245 s on 8 vCPUs (AMD EPYC).", "the free atom in r²SCAN+rVV10, in our DFT code (1 atoms): 95 s on 8 vCPUs (AMD EPYC).", "the free atom in PBEsol, in our DFT code (1 atoms): 60 s on 8 vCPUs (AMD EPYC).", "the free atom in HSE06, in our DFT code (1 atoms): 80 s on 8 vCPUs (AMD EPYC).", "the free atom in DD-PBE0, in our DFT code (1 atoms): 161 s on 8 vCPUs (Intel Xeon).", "the guest's own crystal, relaxed in r²SCAN, in our DFT code (2 atoms): 14 s on 8 vCPUs (AMD EPYC).", "the guest's own crystal, relaxed in r²SCAN+rVV10, in our DFT code (2 atoms): 18 s on 8 vCPUs (AMD EPYC).", "the guest's own crystal, relaxed in PBEsol, in our DFT code (2 atoms): 10 s on 8 vCPUs (AMD EPYC)."]}